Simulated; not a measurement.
{"formula": "TiPt", "space_group": "Pmma", "property": "magnetic ordering temperature, exchange couplings and magnons", "method": {"name": "r²SCAN linear response, with a classical Monte Carlo", "program": "The DFT code and UppASD 6.0.2"}, "notes": ["The spins are turned slightly, with all the electrons free to relax, and the energy is mapped on E = −Σ J e·e over pairs of unit vectors, so a positive J favours parallel spins.", "The model leaves out anisotropy, which can hold a collinear order against a small gain.", "The Curie–Weiss temperature is much rougher than an ordering temperature, and can have the wrong sign where couplings compete.", "A coupling's neighbours are the number of such pairs that an atom of its first site has, on average.", "The values leave out spin–orbit coupling.", "The remaining notes are on the crystal's structure and ground state.", "A real form can lie above another if it is made at high pressure or temperature. DFT can also misrank two forms, as r²SCAN puts rutile above anatase, and hcp Co above bcc."], "caution": "Some of these results are doubtful; see the notes after them.", "values": {"neel_temperature_K": null, "mean_field_temperature_K": null, "curie_weiss_temperature_K": 58, "model_keeps_the_order": false, "magnon_bandwidth_meV": null, "mean_spins_with_what_they_induce_μB": {"Ti": 0.39}, "chief_couplings": [{"pair": "Ti–Ti", "distance_Å": 2.77, "neighbours": 2, "spins": "parallel", "J_meV": 15.1}, {"pair": "Ti–Ti", "distance_Å": 3.0, "neighbours": 2, "spins": "parallel", "J_meV": 1.3}, {"pair": "Ti–Ti", "distance_Å": 3.72, "neighbours": 2, "spins": "opposed", "J_meV": -0.7}, {"pair": "Ti–Ti", "distance_Å": 4.09, "neighbours": 4, "spins": "parallel", "J_meV": 0.08}, {"pair": "Ti–Ti", "distance_Å": 4.85, "neighbours": 2, "spins": "opposed", "J_meV": -1.7}, {"pair": "Ti–Ti", "distance_Å": 5.55, "neighbours": 2, "spins": "parallel", "J_meV": -3.0}, {"pair": "Ti–Ti", "distance_Å": 8.32, "neighbours": 2, "spins": "parallel", "J_meV": -3.0}]}, "structure": {"cell": {"a": 4.594, "b": 2.774, "c": 4.854}, "sites": [["Ti", "2e", 0.25, 0, 0.1992], ["Pt", "2f", 0.25, 0.5, 0.687]], "relaxed_in": "r²SCAN", "starting_structure": "a calculated one from the Materials Project"}, "ground_state": {"method": "r²SCAN", "program": "dft", "energy_above_hull_meV_per_atom": 7, "magnetic_order": "antiferromagnetic", "kind_of_order_is_decided_in_this_method": false}, "notes_on_the_results": {"notes": ["In this calculation it is a metal.", "All of one atom's couplings add up to: Ti +24.7 meV. In such a sum each counts as positive where it favours this order. The model fades them out between 12 and 24 Å, and each sum is of the faded ones, though the chief couplings are given whole. In the model, parallel spins lie 4.8 meV per spin above this order, with the structure held.", "Cooled in UppASD, the model ends in a spiral or canted state, 5.7 meV per spin below this order. That gain is 31.4% of the cooled state's energy. In that state the Ti–Ti pairs at 2.77 Å that are parallel in this order have a mean cosine of +0.62, and the Ti–Ti pairs at 8.32 Å that are parallel in this order have a mean cosine of −0.90.", "In a classical Monte Carlo (UppASD) the cooled state orders at 77 K, against 137 K in mean field. Since that state isn't the collinear order that was calculated, neither of its temperatures is given as a value. Couplings from small turns may not hold so far from the calculated order, so they suggest only that turning some spins would lower it. Moments this small change their size as they turn, which the model leaves out, so the temperatures may be wrong by a factor of two or more.", "The response is on a k-mesh of 810 points, with a smearing of 0.1 eV.", "A metal's distant couplings converge slowly. In our test on 142 metals of up to 16 atoms, by the force theorem, a k-mesh 1.5 times as fine, with the couplings faded out by 36 Å, changed the mean-field temperature by a median 1%. It changed those stiffnesses and magnon speeds that we would give as values by a median 3%, and one in ten by over 14%, and it reversed the order's stability against small turns in 9 of the metals.", "The remaining notes are on the crystal's structure and ground state.", "The crystal lies 7 meV per atom above another structure of this formula, one built by analogy in space group P2_1/m.", "The magnetic order is undecided, since the lowest states are too close to rank with confidence. DFT often gives a metal weak moments that the real one lacks, so this one's may not be real."]}, "run_times": {"this_property": ["r²SCAN single point (8 atoms, 112 k-points, spin-polarised, light settings): 20 s on 4 vCPUs (Intel Xeon).", "r²SCAN single point with exchange couplings (8 atoms, 810 k-points, spin-polarised): 22 min on 16 vCPUs (Intel Xeon).", "UppASD, classical Heisenberg Monte Carlo temperature scan with the model's ground state (4 spins and 3,744 couplings per cell, supercells of some thousands of spins): 9.7 min on 4 vCPUs (AMD EPYC).", "Together these used 6.4 vCPU-hours."]}}